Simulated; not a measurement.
{"formula": "La4YMg", "space_group": "P4/mmm", "property": "magnetic ground state among collinear orders", "method": {"name": "r²SCAN", "program": "dft", "known_error": "On metals with no moment on V to Ni or in an f shell in our tests, it told rightly whether a magnet has a net moment or is an antiferromagnet in 4 of 7, gave moments to 7 of 18 that have no magnetic order, and made weak magnets' moments several times too large. Its competing phases and elements may have used any of our builds. Put on one zero, their energies agreed within 0.13 meV per atom in nine of ten, but about one magnetic run in fifty ended in another state."}, "notes": ["The moments are spins alone, and a site's is that within a sphere whose radius is about 0.4 of its atom's shortest bond.", "A label such as La1 counts that element's sites, in the structure's order.", "The polarisation is averaged over about 0.1 eV.", "r²SCAN can give a metal moments that are too large, or that the real one lacks, and can choose the wrong order."], "caution": "Some of these results are doubtful; see the notes after them.", "values": {"magnetic_order": "ferromagnetic", "kind_of_order_is_decided_in_this_method": true, "net_moment_μB_per_formula_unit": 0.23, "magnetisation_T": 0.013, "site_moments_μB": {"La1": -0.2, "La2": -0.05, "Y": 0.62, "Mg": 0.12}, "spin_polarisation_at_fermi_level_percent": 19, "list_of_orders": [{"order": "parallel spins", "energy_meV_per_magnetic_atom": 0}, {"order": "spins opposed in none of the Y–Y pairs at 3.80 Å and half at 14.62 Å", "energy_meV_per_magnetic_atom": 18.4}, {"order": "spins opposed in none of the Y–Y pairs at 3.80 Å and all at 14.62 Å", "energy_meV_per_magnetic_atom": 36}, {"order": "spins opposed in half of the Y–Y pairs at 3.80 Å and none at 14.62 Å (0.3 μB on Y)", "energy_meV_per_magnetic_atom": 81}]}, "structure": {"cell": {"a": 3.804, "c": 14.633}, "sites": [["La", "2g", 0, 0, 0.3509], ["La", "2h", 0.5, 0.5, 0.1765], ["Y", "1a", 0, 0, 0], ["Mg", "1d", 0.5, 0.5, 0.5]], "relaxed_in": "r²SCAN", "starting_structure": "a calculated one from the Alexandria database"}, "ground_state": {"method": "r²SCAN", "program": "dft", "energy_above_hull_meV_per_atom": 25}, "notes_on_the_results": {"notes": ["By their coarse meshes of k-points, the list's energies can be several meV off.", "This is the lowest state found from eight collinear starts. The list's distances and energies, per Y, are from rougher runs with fewer k-points, on the structure relaxed from parallel spins. With the two compared states relaxed and with the full k-points, the best other state of short period (spins opposed in none of the pairs at 3.80 Å and all at 14.62 Å) lies 33 meV per Y higher. An order that turns over less often, as with two layers up and two down, or unevenly, as with one spin in four, lies closer to parallel spins, at +16.7 meV per Y with the full k-points, but isn't counted as the best other state. The list leaves out further states, from +83 up."]}}